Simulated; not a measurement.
{"formula": "BaSr2Ti2O7", "space_group": "I4/mmm", "property": "relaxed structure and formation energy", "method": {"name": "r²SCAN", "program": "dft", "known_error": "On oxides and halides in our tests, it missed measured formation enthalpies by 0.07 eV per atom and volumes by 1% on average. Its competing phases and elements may have used any of our builds. Put on one zero, their energies agreed within 0.13 meV per atom in nine of ten, but about one magnetic run in fifty ended in another state."}, "notes": ["A learned potential took the relaxation's first steps, and DFT finished it. No distortion of lower symmetry was looked for, except any that an order of spins or orbitals brings, so the crystal may be unstable against one.", "The hull is built from a list of measured and predicted phases of these elements, in the same method. Most of those were relaxed by a learned potential and then loosely by DFT, which in a few left the potential's cell as it was.", "In our tests the cohesive energies of 22 transition metals missed by 0.4 eV per atom on average, and a compound carries its elements' errors in proportion.", "A label such as O1 counts that element's sites, in the structure's order.", "The formation energy is relative to bcc Ba, fcc Sr (ferromagnetic in r²SCAN, unlike the real metal; the moments lower that metal by about 8 meV per Sr atom), ω-Ti (lower in r²SCAN than its usual form) and O₂ molecules.", "Our list of phases has no other structure of this formula, so none was compared.", "The gap in r²SCAN is typically 20 to 30% too narrow, by our tests."], "values": {"formation_energy_eV_per_atom": -3.372, "energy_above_hull_meV_per_atom": 3, "cohesive_energy_eV_per_atom": 6.28, "band_gap_eV": 2.26, "gap_is_direct": false, "least_direct_gap_eV": 2.47, "density_g_per_cm3": 5.41, "volume_Å3_per_atom": 13.31, "magnetic_order": "none", "dimensions_of_bonding": 3, "is_polar": false, "nearest_neighbours_Å": {"Ti–O": 1.93, "Sr–O": 2.48, "Ba–O": 2.79}, "neighbours": {"Ba": "12 O (4 at 2.79 and 8 at 2.85 Å) [BaO₁₂ cuboctahedron]", "Sr": "9 O (1 at 2.48, 4 at 2.63 and 4 at 2.80 Å)", "Ti": "6 O (1 at 1.93, 4 at 1.97 and 1 at 2.06 Å) [TiO₆ octahedron]", "O1": "2 Ti at 2.06 Å (180° apart) and 4 Ba at 2.79 Å", "O2": "1 Ti at 1.93 Å and 5 Sr (1 at 2.48 and 4 at 2.80 Å)", "O3": "2 Ti at 1.97 Å (180° apart), 2 Sr at 2.63 Å and 2 Ba at 2.85 Å"}, "shortest_distances_of_other_pairs_Å": {"Sr–Ti": 3.28, "Ba–Ti": 3.47, "Ba–Sr": 3.79, "Sr–Sr": 3.87, "Ba–Ba": 3.94, "Ti–Ti": 3.94}, "lowest_mixture_of_other_formulas": [{"formula": "Sr4Ti3O10", "space_group": "I4/mmm", "share_of_atoms": 0.708, "formation_energy_eV_per_atom": -3.413, "structure_is_from": "the Materials Project"}, {"formula": "Ba2TiO4", "space_group": "P2_1/c", "share_of_atoms": 0.292, "formation_energy_eV_per_atom": -3.286, "structure_is_from": "the Materials Project"}], "energy_above_that_mixture_meV_per_atom": 3}, "structure": {"cell": {"a": 3.945, "c": 20.524}, "sites": [["Ba", "2a", 0, 0, 0], ["Sr", "4e", 0, 0, 0.1848], ["Ti", "4e", 0, 0, 0.3997], ["O", "2b", 0, 0, 0.5], ["O", "4e", 0, 0, 0.3057], ["O", "8g", 0, 0.5, 0.0999]], "relaxed_in": "r²SCAN", "before_relaxation": {"source": "a calculated one, made by putting other elements into a structure from the Materials Project or the Crystallography Open Database and relaxing it with the learned potential PET-OMat", "space_group": "I4/mmm", "cell": {"a": 3.982, "c": 20.703}, "sites": [["Ba", "2a", 0, 0, 0], ["Sr", "4e", 0, 0, 0.1847], ["Ti", "4e", 0, 0, 0.3994], ["O", "2b", 0, 0, 0.5], ["O", "4e", 0, 0, 0.3054], ["O", "8g", 0, 0.5, 0.1003]]}}, "notes_on_the_results": {"notes": ["Through its 12 O, Ba shares faces with 4 Ba, 2 Sr and 8 Ti, and corners with 4 Ba and 8 Sr. Through its 9 O, Sr shares faces with 1 Ba, 4 Sr and 4 Ti, edges with 4 Sr, and corners with 4 Ba, 4 Sr and 1 Ti. Through its 6 O, Ti shares faces with 4 Ba and 4 Sr, and corners with 1 Sr and 5 Ti (Ti–O–Ti 180°).", "No moments survive from a start with parallel spins.", "The band gap is indirect, from the zone-boundary point k = (0.5, 0.5, 0) to Γ. The least direct gap lies at Γ. Here k is in the reciprocal axes of the conventional cell."]}, "run_times": {"relaxation_and_ground_state": ["The learned potential PET-MAD, first guess at the structure, which DFT may not use (12 atoms): 12 s on 4 vCPUs (AMD EPYC).", "r²SCAN single point, 2 runs (12 atoms): 12 s (64 k-points, spin-polarised) and 17 s (256 k-points) on 4 vCPUs (Intel Xeon).", "r²SCAN relaxation (12 atoms, 64 k-points, 6 steps): 13 s on 4 vCPUs (Intel Xeon).", "r²SCAN single point with band energies, 2 runs (12 atoms, 64 k-points): 8 s (bands at 20 k-points) and 14 s (bands at 56 k-points) on 4 vCPUs (AMD EPYC).", "Together these used 5.1 vCPU-minutes."]}}